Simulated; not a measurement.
{"title": "On bare amorphous Al₂O₃, one Al atom takes 3 OCH₃", "sort": "removal by an acid", "process": "A model of a step in thermal atomic layer etching. Materials and reagents are varied systematically, so this pair needn't be a known or workable etch.", "surface": "bare amorphous Al₂O₃. The reacting atom is one of the top Al atoms, chosen for its low coordination. It starts with 3 O as neighbours.", "notation": "Each energy is that of its equation's right side less the left, so it's negative where energy is released. What isn't in square brackets is a gas.", "series": [{"series": "On oxides, a metal atom takes 3 OCH₃", "what_changes": "the surface", "here": "bare amorphous Al₂O₃"}, {"series": "On bare amorphous Al₂O₃, one Al atom takes 3 of an anionic ligand", "what_changes": "the ligand", "here": "OCH₃"}, {"series": "On bare amorphous Al₂O₃, one Al atom takes one OCH₃ after another", "what_changes": "their number", "here": 3}, {"series": "On oxides, a metal atom takes as many OCH₃ as its valence", "what_changes": "the surface", "here": "bare amorphous Al₂O₃"}], "method": {"slab": "The slab was cut from a glass that the learned potential PET-MAD-S 1.6 quenched from the melt, and that r²SCAN+rVV10 relaxed to zero stress. Its lower part is held, and carries three split water molecules. That potential placed the water, and annealed the slab, and r²SCAN+rVV10 then chose among several forms. For this record DFT relaxed all but the 52 held atoms of the slab's 99 (Al₃₆H₆O₅₇), in a periodic cell of 10.36 by 10.70 Å at 90° (1.11 nm²) that is 30 Å high.", "dft": "Plane-wave PAW DFT in our DFT code, with a cutoff of 570 eV (around which the plane waves fade out), the Γ point alone, Gaussian smearing of 0.02 eV and a dipole correction. Each gas is one molecule in a box, at the same cutoff. Structures were converged on r²SCAN+rVV10's own forces, to 0.03 eV/Å unless a doubt says otherwise, by our optimiser, in which a learned potential only chooses the next point. Each energy is then a single point with a search for lower electronic states, magnetic ones included. The values in HSE06-D3(BJ), rev-vdW-DF2, RPBE and ωB97M-V are such single points on r²SCAN+rVV10's structures, and not those methods' own minima or saddles. RPBE has no dispersion term, so can put a state that dispersion binds, as it does a large adsorbed molecule, far too high.", "search": "Each changed surface was searched with the potential PET-MAD-S 1.6, learned from r²SCAN without spin, with D3(BJ) added, in 480 to 624 relaxations from random starts, short hot dynamics, ligands placed anew, hops of anions and hops of protons. Only forms in which every ligand is whole and bonded to the reacting atom, and no other metal atom has moved by over 1.6 Å, were counted. Those counts include a deeper search, from new starts and with more moves of anions, for the surface with 2 OCH₃ on its Al atom and 2 H on its O atoms, the surface with 3 OCH₃ on its Al atom and 3 H on its O atoms and the surface without its Al atom and with 3 H in its place. The vacancy was also searched without the limit on moves, which gained 0.1 eV at most. Molecules' shapes and spins were searched with the learned potential OrbMol-v2. DFT relaxed the lowest one or few of each, and its own lowest is given. A lower form may exist."}, "known_errors": ["This sort missed our check against whether acetylacetone etches oxide powders continuously, a little or not at all, which tests only an order. Over 9 cases, the energy of an atom's whole removal from one flat face in r²SCAN+rVV10 put 7 of 20 like pairs (35%) in the measured order, where the mark was 75% and chance gives 50%. So these energies alone don't tell which oxides an acid etches. No other acid was tested. Split afterwards, 4 of 6 pairs of one valence were right, but only 3 of the other 14. The likely reason is that these energies lack the entropy of the gas that is used up, and so favour a metal that takes more ligands.", "A search with twice the effort and another seed led DFT to a form of one of the changed surfaces over 0.1 eV lower in 11 of 46 repeated cases (by up to 1.33 eV). Those repeats were made without any deeper search. On halides, slabs with 1.5 to 2.1 times the atoms changed 12 cases' energies by 0.076 eV on average (2.1% of their mean size), and by at most 0.22. VASP, on the same structures and where it found the same total moments, changed 26 cases' energies by 0.035 eV on average (1.3% of their mean size), and by at most 0.18. A finer k-mesh changed 24 cases' energies by 0.007 eV on average (0.2% of their mean size), and by at most 0.08.", "With two or more ligands on the atom, one search alone can miss a far lower form. ", "Molecules and crystals passed our check of the changes between like cases, against measured or tabulated enthalpies, which include the vibrations that these energies lack. r²SCAN+rVV10's mean errors, with their shares of the enthalpies' mean size, were 0.17 eV (5%) for 19 sublimations of halides, 0.10 eV (9%) for 13 gaseous dimers and adducts, 0.31 eV (33%) for 9 gas reactions that each exchange two to four F for Cl (half of it from InF₃ alone) and 0.33 eV (35%) for 4 reactions that form gaseous acetylacetonates. In the first two groups its values mostly lie above the enthalpies. On r²SCAN+rVV10's structures the four shares were 4, 8, 50 and 52% in HSE06-D3(BJ); 11, 10, 39 and 46% in rev-vdW-DF2; 43, 42, 41 and 53% in RPBE; 4, 5, 35 and 24% in ωB97M-V.", "Energies are electronic ones, extrapolated to no smearing, with no zero-point, thermal or entropy terms and no spin–orbit coupling. They hold for this slab and coverage, and the slab's size wasn't varied for this case.", "These are differences between minima. No barrier was calculated, nor any decomposition of the ligands, and each gas is the one written molecule, though some would condense or form larger ones."], "doubts": ["This is one patch of 1.1 nm² of one glass, whose sites differ from each other and from other patches'."], "values": [{"quantity": "energy to take up the last ligand from its acid", "definition": "[the surface with 2 OCH₃ on its Al atom and 2 H on its O atoms] + CH₃OH → [the surface with 3 OCH₃ on its Al atom and 3 H on its O atoms]", "eV": {"r²SCAN+rVV10": -0.93, "HSE06-D3(BJ)": -0.86, "rev-vdW-DF2": -0.93, "RPBE": -0.72, "ωB97M-V": -0.84}, "agreement": "The 4 methods with dispersion agree on the sign, and span 0.09 eV, or 10% of r²SCAN+rVV10's value. RPBE, without dispersion, has the same sign as r²SCAN+rVV10."}, {"quantity": "energy for the atom to leave with its ligands", "definition": "[the surface with 3 OCH₃ on its Al atom and 3 H on its O atoms] → [the surface without its Al atom and with 3 H in its place] + Al(OCH₃)₃", "eV": {"r²SCAN+rVV10": 4.32, "HSE06-D3(BJ)": 4.27, "rev-vdW-DF2": 4.0, "RPBE": 2.64, "ωB97M-V": 4.31}, "agreement": "The 4 methods with dispersion agree on the sign, and span 0.32 eV, or 7% of r²SCAN+rVV10's value. RPBE, without dispersion, has the same sign as r²SCAN+rVV10."}, {"quantity": "energy of the whole removal from this site", "definition": "[the starting surface] + 3 CH₃OH → [the surface without its Al atom and with 3 H in its place] + Al(OCH₃)₃", "eV": {"r²SCAN+rVV10": -1.18, "HSE06-D3(BJ)": -0.99, "rev-vdW-DF2": -1.12, "RPBE": -0.75, "ωB97M-V": -1.09}, "agreement": "The 4 methods with dispersion agree on the sign, and span 0.19 eV, or 16% of r²SCAN+rVV10's value. RPBE, without dispersion, has the same sign as r²SCAN+rVV10."}, {"quantity": "dimerisation energy of the product", "definition": "2 Al(OCH₃)₃ → (Al(OCH₃)₃)₂", "eV": {"r²SCAN+rVV10": -2.89, "HSE06-D3(BJ)": -2.78, "rev-vdW-DF2": -2.58, "RPBE": -1.98, "ωB97M-V": -2.81}, "agreement": "The 4 methods with dispersion agree on the sign, and span 0.31 eV, or 11% of r²SCAN+rVV10's value. RPBE, without dispersion, has the same sign as r²SCAN+rVV10."}], "notes": ["With 2 OCH₃, 1 of the surface's own O has changed site. That state's energy includes this, on which the methods can differ much.", "With 3 OCH₃, the Al atom has moved 2.3 Å from its site.", "Around the vacancy, 1 of the surface's own O has changed site. That state's energy includes this, on which the methods can differ much."], "states": {"about": "All of these are r²SCAN+rVV10's, unless a key names another method. An atom's number is its place in the cell, and a bonded neighbour is any atom within about 1.3 times the sum of the covalent radii. A slab's gap and edges are those of the whole thin slab at its k-points, surface states and underside included, so they aren't the material's own. Where a molecule has no bound empty level, its LUMO is a state of its box. The dipole is the whole cell's, and is positive where its positive end is on top. Numbers differ from state to state. Positions are those of the reacting atom, its ligands and their bonded neighbours, or of the atoms around a vacancy, with the vacuum along +z.", "each": [{"state": "the starting surface", "formula": "Al₃₆H₆O₅₇", "bonded_neighbours_Å": {"Al88": "O71 1.67, O82 1.67, O61 1.76"}, "bonds_that_tie_it_to_the_surface_Å": {"Al88": [1.67, 1.67, 1.76]}, "bader_charges_e": {"Al88": 2.54}, "gap_eV": {"r²SCAN+rVV10": 4.33, "HSE06-D3(BJ)": 5.39}, "band_edges_from_the_vacuum_eV": {"r²SCAN+rVV10": {"highest_filled": -7.2, "lowest_empty": -2.87}, "HSE06-D3(BJ)": {"highest_filled": -8.03, "lowest_empty": -2.64}}, "dipole_e_Å": -0.65, "positions_Å": "O61 0.70 5.59 14.79; O71 -1.60 6.80 16.09; O82 1.18 8.15 15.52; Al88 -0.02 6.99 15.59"}, {"state": "the surface with 2 OCH₃ on its Al atom and 2 H on its O atoms", "formula": "Al₃₆C₂H₁₄O₅₉", "other_starts_relaxed_by_dft_lie_higher_by_eV": [0.56, 0.65, 0.68, 0.77], "bonded_neighbours_Å": {"Al88": "O82 1.82, O101 1.88, O50 1.91, O107 1.93, O70 1.96, O56 2.06", "H100": "O71 0.96", "H106": "O61 0.96"}, "bonds_that_tie_it_to_the_surface_Å": {"Al88": [1.82, 1.91, 1.96, 2.06]}, "ligands'_bonds_to_metal_atoms_Å": ["OCH₃: O101–Al88 1.88, O101–Al89 1.90", "OCH₃: O107–Al73 1.85, O107–Al88 1.93"], "rise_from_its_starting_place_Å": -1.07, "bader_charges_e": {"Al88": 2.6, "O101": -1.44, "O107": -1.45, "sum over the ligands": -1.74}, "gap_eV": {"r²SCAN+rVV10": 4.5, "HSE06-D3(BJ)": 5.54}, "dipole_e_Å": -0.2}, {"state": "the surface with 3 OCH₃ on its Al atom and 3 H on its O atoms", "formula": "Al₃₆C₃H₁₈O₆₀", "other_starts_relaxed_by_dft_lie_higher_by_eV": [0.17, 0.38, 0.38, 0.44, 0.78, 0.83], "bonded_neighbours_Å": {"Al88": "O111 1.72, O82 1.86, O71 1.88, O100 1.89, O106 1.97", "H105": "O69 0.96", "H116": "O61 0.96", "H117": "O82 1.02"}, "bonds_that_tie_it_to_the_surface_Å": {"Al88": [1.86, 1.88]}, "ligands'_bonds_to_metal_atoms_Å": ["OCH₃: O100–Al88 1.89, O100–Al89 1.82", "OCH₃: O106–Al75 1.82, O106–Al88 1.97", "OCH₃: O111–Al88 1.72"], "rise_from_its_starting_place_Å": 0.91, "bader_charges_e": {"Al88": 2.59, "O100": -1.46, "O106": -1.46, "O111": -1.4, "sum over the ligands": -2.59}, "gap_eV": {"r²SCAN+rVV10": 4.07, "HSE06-D3(BJ)": 5.18}, "band_edges_from_the_vacuum_eV": {"r²SCAN+rVV10": {"highest_filled": -5.98, "lowest_empty": -1.91}, "HSE06-D3(BJ)": {"highest_filled": -6.83, "lowest_empty": -1.65}}, "dipole_e_Å": -0.01, "positions_Å": "O61 1.41 7.87 15.46; O69 2.64 3.47 15.28; O71 -1.58 4.11 15.38; Al75 -1.09 2.32 15.52; O82 0.88 5.42 15.15; Al88 -0.30 4.90 16.51; Al89 -2.67 5.59 15.07; O100 -1.68 6.20 16.46; C101 -1.70 7.47 17.11; H102 -2.72 7.71 17.41; H103 -1.05 7.43 17.98; H104 -1.34 8.25 16.42; H105 1.82 3.18 15.69; O106 -0.14 2.99 16.92; C107 0.47 2.38 18.06; H108 0.54 3.12 18.86; H109 -0.13 1.53 18.39; H110 1.48 2.02 17.81; O111 0.42 5.45 17.98; C112 1.79 5.58 18.26; H113 2.34 4.64 18.08; H114 1.92 5.84 19.32; H115 2.26 6.36 17.65; H116 0.87 8.66 15.51; H117 0.90 6.43 15.26"}, {"state": "CH₃OH", "formula": "CH₄O", "bonded_neighbours_Å": {"H1": "O2 0.96"}, "bader_charges_e": {"H1": 0.56, "O2": -1.11}}, {"state": "the surface without its Al atom and with 3 H in its place", "formula": "Al₃₅H₉O₅₇", "other_starts_relaxed_by_dft_lie_higher_by_eV": [0.63, 0.64, 0.72, 0.78, 0.79], "bonded_neighbours_Å": {"H99": "O71 0.96", "H100": "O82 1.01", "H101": "O61 0.96", "O61": "H101 0.96, Al73 1.76", "O82": "H100 1.01, Al80 1.75, Al54 1.78", "Al54": "O79 1.78, O82 1.78, O56 1.88, O42 1.93, O89 1.96", "Al80": "O69 1.67, O82 1.75, O46 1.79, O76 1.82", "Al73": "O85 1.70, O61 1.76, O57 1.81, O76 1.83", "Al88": "O89 1.73, O56 1.75, O81 1.78, O78 1.82", "Al75": "O89 1.80, O71 1.81, O77 1.82, O79 1.85, O67 1.91", "Al63": "O48 1.81, O79 1.82, O66 1.86, O52 1.86, O77 1.94"}, "gap_eV": {"r²SCAN+rVV10": 4.41, "HSE06-D3(BJ)": 5.43}, "dipole_e_Å": -0.17, "positions_Å": "Al54 9.90 4.70 13.91; O61 11.55 8.04 15.50; Al63 10.73 1.31 13.69; O71 7.02 2.21 15.61; Al73 13.11 8.31 14.74; Al75 8.63 2.67 14.93; Al80 12.75 5.33 14.39; O82 11.09 5.69 14.79; Al88 7.49 5.47 14.79; H99 6.67 2.26 16.50; H100 10.97 6.64 15.09; H101 11.05 8.84 15.70"}, {"state": "Al(OCH₃)₃", "formula": "AlC₃H₉O₃", "other_starts_relaxed_by_dft_lie_higher_by_eV": [0.07], "bonded_neighbours_Å": {"Al1": "O7 1.68, O12 1.68, O2 1.68"}, "bader_charges_e": {"Al1": 2.55, "O2": -1.43, "O7": -1.43, "O12": -1.43}, "homo_lumo_gap_eV": {"r²SCAN+rVV10": 5.85, "HSE06-D3(BJ)": 6.65}, "positions_Å": "Al1 8.82 9.42 8.37; O2 7.90 10.07 7.12; C3 7.09 11.23 7.05; H4 7.47 11.89 6.26; H5 6.07 10.94 6.79; H6 7.07 11.79 7.99; O7 8.88 10.19 9.86; C8 9.56 9.88 11.06; H9 10.21 10.71 11.33; H10 8.83 9.74 11.86; H11 10.16 8.97 10.98; O12 9.67 8.00 8.12; C13 9.81 7.15 7.00; H14 9.22 7.50 6.14; H15 10.86 7.09 6.70; H16 9.46 6.14 7.25"}, {"state": "(Al(OCH₃)₃)₂", "formula": "Al₂C₆H₁₈O₆", "other_starts_relaxed_by_dft_lie_higher_by_eV": [0.05], "bonded_neighbours_Å": {"Al1": "O2 1.69, O7 1.70, O12 1.82, O28 1.83", "Al17": "O18 1.69, O23 1.70, O28 1.82, O12 1.83"}, "bader_charges_e": {"Al1": 2.58, "Al17": 2.58, "O28": -1.47}}]}, "run_times": ["r²SCAN+rVV10 relaxation in our DFT code, with the learned potential PET-MAD choosing the steps, 25 runs (99 to 117 atoms): 27 to 131 s each on 16 vCPUs (AMD EPYC, AMD EPYC 9755, Intel Xeon, Intel Xeon 6975P-C).", "r²SCAN+rVV10 single point in our DFT code, with a search for lower electronic states, 25 runs (99 to 117 atoms): 37 to 323 s each on 16 vCPUs (AMD EPYC, Intel Xeon).", "search for low forms with the learned potential PET-MAD and D3(BJ), 9 runs (101 to 117 atoms): 1,131 to 4,425 s each on 16 vCPUs (AMD EPYC, Intel Xeon).", "search for low forms with the learned potential PET-MAD and D3(BJ), 2 runs (99 atoms): 2,168 to 2,262 s each on 32 vCPUs (AMD EPYC).", "rev-vdW-DF2 single point in our DFT code, with a search for lower electronic states, 5 runs (99 to 117 atoms): 28 to 135 s each on 16 vCPUs (AMD EPYC, Intel Xeon).", "RPBE single point in our DFT code, with a search for lower electronic states, 5 runs (99 to 117 atoms): 22 to 96 s each on 16 vCPUs (AMD EPYC, AMD EPYC 9755, Intel Xeon).", "HSE06-D3(BJ) single point in our DFT code, with a search for lower electronic states (99 atoms): 18 s on one H200.", "ωB97M-V single point in our DFT code, with a search for lower electronic states (99 atoms): 24 s on one H200.", "HSE06-D3(BJ) single point in our DFT code, with a search for lower electronic states, 3 runs (101 to 111 atoms): 112 to 212 s each on 16 vCPUs (AMD EPYC).", "ωB97M-V single point in our DFT code, with a search for lower electronic states, 3 runs (101 to 111 atoms): 477 to 1,095 s each on 16 vCPUs (AMD EPYC, Intel Xeon).", "HSE06-D3(BJ) single point in our DFT code, with a search for lower electronic states (117 atoms): 13 s on one H100.", "ωB97M-V single point in our DFT code, with a search for lower electronic states (117 atoms): 23 s on one H100.", "search for a molecule's low forms with the learned potential OrbMol-v2, 3 runs (6 to 31 atoms): 9 to 153 s each on 8 vCPUs (AMD EPYC, Intel Xeon).", "r²SCAN+rVV10 relaxation of a molecule in our DFT code, with the learned potential OrbMol-v2 choosing the steps, 5 runs (6 to 32 atoms): 14 to 78 s each on 16 vCPUs (AMD EPYC, Intel Xeon).", "r²SCAN+rVV10 single point of a molecule in our DFT code, with a search for lower electronic states, 3 runs (6 to 16 atoms): 38 to 109 s each on 8 vCPUs (AMD EPYC, Intel Xeon).", "rev-vdW-DF2 single point of a molecule in our DFT code, with a search for lower electronic states, 2 runs (6 to 16 atoms): 20 to 33 s each on 8 vCPUs (AMD EPYC).", "RPBE single point of a molecule in our DFT code, with a search for lower electronic states, 2 runs (6 to 16 atoms): 15 to 18 s each on 8 vCPUs (AMD EPYC).", "HSE06-D3(BJ) single point of a molecule in our DFT code, with a search for lower electronic states (6 atoms): 24 s on 8 vCPUs (AMD EPYC).", "ωB97M-V single point of a molecule in our DFT code, with a search for lower electronic states (6 atoms): 80 s on 8 vCPUs (AMD EPYC).", "HSE06-D3(BJ) single point of a molecule in our DFT code, with a search for lower electronic states, 2 runs (16 to 32 atoms): 13 to 18 s each on one H200.", "ωB97M-V single point of a molecule in our DFT code, with a search for lower electronic states, 2 runs (16 to 32 atoms): 21 to 26 s each on one H200.", "r²SCAN+rVV10 single point of a molecule in our DFT code, with a search for lower electronic states, 2 runs (32 atoms): 47 to 93 s each on 16 vCPUs (AMD EPYC, Intel Xeon).", "rev-vdW-DF2 single point of a molecule in our DFT code, with a search for lower electronic states (32 atoms): 29 s on 16 vCPUs (AMD EPYC).", "RPBE single point of a molecule in our DFT code, with a search for lower electronic states (32 atoms): 27 s on 16 vCPUs (AMD EPYC)."]}